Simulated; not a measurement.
{"formula": "CsRb(NO3)2", "space_group": "C2/c", "property": "refractive index and optical absorption", "method": {"name": "r²SCAN by independent particles, moved to HSE06's gap, without excitons, local fields, phonons or spin–orbit coupling", "program": "dft", "known_error": "In our tests on 54 crystals with direct gaps over 1.2 eV, it missed the refractive index measured below the gap by 3% on average, while Abbe numbers were about a quarter too high, and absorption near the edge was often only half the measured."}, "notes": ["Local fields, which are strong in a molecule or a molecular ion, would lower the index most along its bonds, and can halve the birefringence.", "The nitrate ion also absorbs light near 4.1 eV, by an excitation within the ion, which a band gap leaves out (in water at 303 nm: Holliman et al., 2017, Sci. Rep. 7, 11105).", "Coordinates of k are in the reciprocal axes of the conventional cell.", "The remaining notes are on the crystal's structure and ground state.", "The gap in r²SCAN is typically 20 to 30% too narrow, by our tests."], "structure": {"cell": {"a": 9.546, "b": 11.449, "c": 7.798, "beta": 110.91}, "sites": [["Cs", "4e", 0, 0.1397, 0.25], ["Rb", "4e", 0, 0.6085, 0.25], ["N", "8f", 0.2395, 0.3804, 0.2788], ["O", "8f", 0.1176, 0.382, 0.1456], ["O", "8f", 0.1886, 0.2131, 0.6749], ["O", "8f", 0.2115, 0.0275, 0.6326]], "relaxed_in": "r²SCAN", "starting_structure": "a calculated one from the Alexandria database"}, "values": {"refractive_index_at_long_wavelengths": 1.5, "electronic_permittivity": 2.26, "refractive_index_at_589_nm": 1.52, "refractive_index_at_589_nm_by_polarisation": {"at 30° from c": 1.37, "along b": 1.58, "at 51° from a": 1.6}, "birefringence_at_long_wavelengths": 0.209, "birefringence_at_589_nm": 0.224, "abbe_number": 46, "onset_of_direct_absorption_at_1_per_μm_eV": 6.54, "onset_above_band_gap_eV": 1.35, "onset_of_direct_absorption_at_10_per_μm_eV": 6.68, "direct_absorption_at_589_nm_per_μm": 0, "efficiency_of_an_ideal_solar_cell_0.5_μm_thick_by_direct_absorption_percent": 0.0}, "ground_state": {"method": "r²SCAN", "program": "dft", "energy_above_hull_meV_per_atom": 13, "magnetic_order": "none"}, "notes_on_the_results": {"notes": ["Every transition is moved up by 1.48 eV, which makes the least direct gap 5.20 eV, as in HSE06. That is also its band gap.", "The transition across r²SCAN's least direct gap, at the zone-boundary point k = (0, 1, 0), is forbidden or nearly so: its Kane energy 2|p|²/m is under 0.01 eV. The first transition at that point whose mean Kane energy is 1 eV or more lies 1.36 eV higher.", "Direct absorption that is under 1 per μm, but can still matter in a thick piece, begins at the least direct gap of 5.20 eV.", "Some polarisation reaches 1 per μm at 6.53 eV, and at 6.73 eV all of them do, a spread of 0.20 eV. The first polarisation lies at 51° from a and the last at 28° from c, 88° apart.", "Up to 12 eV, the mean ε₂, smoothed by 0.1 eV, has peaks of 6.1 at 7.1 eV and 0.88 at 11.6 eV.", "The onsets share the error of HSE06's gap. In our tests on crystals other than halides to which it gave 4 to 6 eV, HSE06 missed 14 measured band gaps by 0.4 eV on average, nearly always too narrow, and 28 edges of absorption by as much, either way."]}, "run_times": {"this_property": ["HSE06 single point with band energies (20 atoms, 18 k-points, bands at 4 k-points): 11 s on 16 vCPUs (AMD EPYC).", "r²SCAN single point with independent-particle optics (20 atoms, 45 k-points, 141 bands, k·p interpolation between the k-points): 89 s on 4 vCPUs (Intel Xeon).", "r²SCAN single point with independent-particle optics (20 atoms, 45 k-points, 1 k-point for the optics, 41 empty bands): 30 s on 4 vCPUs (Intel Xeon).", "Together these used 11 vCPU-minutes."]}}